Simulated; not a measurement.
{"formula": "B2CS", "space_group": "I-42d", "property": "point defect", "of": {"defect": "Si on B's site"}, "method": {"name": "HSE06 supercell at one k-point, with the atoms held where r²SCAN left them after a search in PBEsol, and corrected for its size", "program": "VASP 6.6.1, with our DFT code for the band gap and the permittivities, and pydefect 0.10.1 for the correction"}, "notes": ["Charges from +1 to −1 were calculated, in a supercell of 96 atoms whose images lie 9.7 Å apart. There, at one mean-value k-point, away from Γ, VASP relaxed ten defect structures with PBEsol, and then, with r²SCAN, the best at each charge that the defect held. A relaxation stops, often at its first step in the second functional, once it is predicted to gain under 4 meV more in the first or 8 meV in the second, and that gain is counted. One that runs out of steps may have up to 50 meV left. The size correction (after Kumagai and Oba) uses a static permittivity of 8.2 to 9.3 by axis.", "Only the nearest neighbours are listed, so longer bonds may be left out.", "A shallow level's depth isn't the hybrid's own, since the model takes its mass and permittivity from the study in r²SCAN.", "The remaining notes are on the crystal's structure and ground state.", "The gap in r²SCAN is typically 20 to 30% too narrow, by our tests."], "caution": "Some of these results are doubtful; see the notes after them.", "values": {"host_band_gap_eV": 2.22, "stable_charges": [1, 0], "transition_levels": [{"charges": "+1/0", "above_valence_band_eV": 2.15, "below_conduction_band_eV": 0.07, "kind": "shallow donor"}]}, "structure": {"cell": {"a": 4.149, "c": 8.201}, "sites": [["B", "8d", 0.1853, 0.25, 0.125], ["C", "4a", 0, 0, 0], ["S", "4b", 0, 0, 0.5]], "relaxed_in": "r²SCAN", "starting_structure": "a calculated one from the Alexandria database"}, "ground_state": {"method": "r²SCAN", "program": "our DFT code", "energy_above_hull_meV_per_atom": 75, "magnetic_order": "none"}, "notes_on_the_results": {"notes": ["VASP then ran HSE06 on two of the defect's structures and on the perfect cell, with the atoms held. Those are the states that were stable in r²SCAN or might become so, and the hybrid hasn't tested any other charge. The valence-band top is the perfect cell's highest level, moved by r²SCAN's step from its k-point to the true top, and the gap of 2.2 eV is HSE06's by our DFT code.", "As the Fermi level rises through the gap, the defect's charge goes from +1 to 0. (+1/0) is shallow: no deeper state of its electron was found, and a hydrogen-like model with a calculated band mass of 0.39 free-electron masses binds it by roughly 0.066 eV. No negative state was found to be stable in the gap.", "Counting from the valence-band top, the study from r²SCAN's energies, in the same gap, has (+1/0) shallow, about 0.066 eV from the conduction-band bottom by a hydrogen-like model.", "At a charge of +1, it has 2 C at 1.79 Å and 2 S at 2.11 Å, where B had 2 C at 1.65 Å and 2 S at 1.96 Å.", "In HSE06 some of the charge is in a band at a charge of 0, so that state is left out.", "At a charge of −1 the extra electrons spread widely from each of the search's usual starting structures that settled in PBEsol, whose conduction band lies too low. So four distorted starting structures were relaxed again at a k-point where that band lies 0.48 eV higher. The lowest structure that kept those electrons localised gave no such state back at the usual k-point, with its atoms held. A DX centre isn't ruled out.", "These further numbers aren't settled. A state at a charge of 0 isn't counted, since some of the charge is in a band. If it is counted, then by HSE06's own states, at +1 and 0, (+1/0) lies 0.12 eV below the conduction-band bottom. The energy of so spread an electron depends on the cell. At its one k-point, the perfect crystal's lowest empty level lies 0.34 eV above the conduction-band bottom, and the electron gains up to 0.15 eV by exchange with itself."], "on_the_method": {"known_error": "Twenty donors' levels were 0.13 eV from measured ones on average, but the eight deeper than 0.1 eV were 0.3 off and the worst 1.2."}}, "run_times": {"this_property": ["Our DFT code, r²SCAN single point (8 atoms, 128 k-points): 4 s on 4 vCPUs (Intel Xeon).", "Our DFT code, HSE06 single point with band energies (8 atoms, 147 k-points, bands at 1 k-point): 2.6 min on 16 vCPUs (Intel Xeon).", "Our DFT code, r²SCAN single point with band energies (8 atoms, 245 k-points, bands at 4 k-points): 5 s on 4 vCPUs (Intel Xeon).", "Our DFT code, r²SCAN DFPT Γ-point phonons, permittivity and Born charges with their ground state (8 atoms, 200 k-points, 11×11×11 k-mesh for the density and further k-points of its own for the field's response): 18 s on 16 vCPUs (AMD EPYC).", "pydefect, finite-size charge corrections, 11 runs: 2 to 3 s each on 4 vCPUs, summing to 27 s.", "Its runs, timed or not, include those on the perfect crystal, and the semilocal search for the defect's structures."]}}